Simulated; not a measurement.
{"formula": "SrCdCl4", "space_group": "I4_1/a", "property": "relaxed structure and formation energy", "method": {"name": "r²SCAN+rVV10", "program": "dft"}, "notes": ["A learned potential took the relaxation's first steps, and DFT finished it. No distortion of lower symmetry was looked for, except any that an order of spins or orbitals brings, so the crystal may be unstable against one.", "The hull is built from a list of measured and predicted phases of these elements, in the same method. Most of those were relaxed by a learned potential and then loosely by DFT, which in a few left the potential's cell as it was.", "The formation energy is relative to fcc Sr (ferromagnetic in r²SCAN+rVV10, unlike the real metal; the moments lower that metal by about 8 meV per Sr atom), hcp Cd and Cl₂ molecules.", "Our list of phases has no other structure of this formula, so none was compared.", "The gap of a halide in r²SCAN+rVV10 is typically 25 to 35% too narrow, by our tests."], "structure": {"origin_choice": 2, "cell": {"a": 6.714, "c": 14.202}, "sites": [["Sr", "4a", 0, 0.25, 0.125], ["Cd", "4b", 0, 0.25, 0.625], ["Cl", "16f", 0.1811, 0.0123, 0.2847]], "relaxed_in": "r²SCAN+rVV10", "before_relaxation": {"source": "a calculated one, made by putting other elements into a structure from the Materials Project or the Crystallography Open Database and relaxing it with the learned potential PET-OMat", "space_group": "I4_1/a", "origin_choice": 2, "cell": {"a": 6.822, "c": 14.58}, "sites": [["Sr", "4a", 0, 0.25, 0.125], ["Cd", "4b", 0, 0.25, 0.625], ["Cl", "16f", 0.1749, 0.0179, 0.2881]]}}, "values": {"formation_energy_eV_per_atom": -2.159, "energy_above_hull_meV_per_atom": 22, "cohesive_energy_eV_per_atom": 3.58, "band_gap_eV": 4.58, "gap_is_direct": false, "least_direct_gap_eV": 4.59, "density_g_per_cm3": 3.55, "volume_Å3_per_atom": 26.68, "magnetic_order": "none", "dimensions_of_bonding": 3, "is_polar": false, "nearest_neighbours_Å": {"Cd–Cl": 2.49, "Sr–Cl": 2.96}, "neighbours": {"Sr": "8 Cl (4 at 2.96 and 4 at 3.03 Å) [SrCl₈ triangular dodecahedron]", "Cd": "4 Cl at 2.49 Å [CdCl₄ tetrahedron, angles 105 to 118°]", "Cl": "1 Cd at 2.49 Å and 2 Sr at 2.96 and 3.03 Å"}, "lowest_mixture_of_other_formulas": [{"formula": "CdCl2", "space_group": "R-3m", "share_of_atoms": 0.5, "formation_energy_eV_per_atom": -1.429, "structure_is_from": "the Materials Project"}, {"formula": "SrCl2", "space_group": "Pnma", "share_of_atoms": 0.5, "formation_energy_eV_per_atom": -2.932, "structure_is_by_analogy": true}], "energy_above_that_mixture_meV_per_atom": 22}, "notes_on_the_results": {"notes": ["Through its 8 Cl, Sr shares edges with 4 Sr, and corners with 8 Cd. Through its 4 Cl, Cd shares corners with 8 Sr.", "The SrCl₂ in the mixture lies 9 meV per atom below a measured form, which is in space group Fm-3m (COD 1541509).", "The relaxed crystal is itself among the listed phases, one built by analogy with a form of SrZnCl₄.", "No moments survive from a start with parallel spins.", "The band gap is indirect, from the zone-boundary point k = (0, 0, 1) to Γ. The least direct gap lies at Γ. Here k is in the reciprocal axes of the conventional cell."], "on_the_method": {"known_error": "On compounds with a large volume per atom in our tests, it missed measured formation enthalpies by 0.06 eV per atom and volumes by 1.7% on average. Its competing phases and elements may have used any of our builds. Put on one zero, their energies agreed within 0.13 meV per atom in nine of ten, but about one magnetic run in fifty ended in another state."}}, "run_times": {"relaxation_and_ground_state": ["The learned potential PET-MAD, first guess at the structure, which DFT may not use (12 atoms): 14 s on 4 vCPUs (Intel Xeon).", "r²SCAN+rVV10 single point, 2 runs (12 atoms): 21 s (128 k-points) and 22 s (32 k-points, spin-polarised) on 4 vCPUs (Intel Xeon).", "r²SCAN+rVV10 relaxation (12 atoms, 32 k-points, 5 steps): 14 s on 4 vCPUs (Intel Xeon).", "r²SCAN+rVV10 single point with band energies (12 atoms, 32 k-points, bands at 34 k-points): 8 s on 16 vCPUs (Intel Xeon).", "r²SCAN+rVV10 single point with band energies (12 atoms, 32 k-points, bands at 6 k-points): 11 s on 4 vCPUs (Intel Xeon).", "Together these used 7.6 vCPU-minutes."]}}